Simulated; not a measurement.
{"formula": "ScRh2Cu", "space_group": "P4/mmm", "property": "orbital make-up of the electronic states", "method": {"name": "r²SCAN, with Löwdin's projections of the states", "program": "our DFT code", "known_error": "In our tests on 61 crystals, our DFT code and VASP agreed within 0.05 eV on a centre and 1 point on a share nine times in ten, but another choice of orbitals often changes a share by 10 to 60% of itself, and typically moves a centre by 0.1 eV, or by 0.3 for an early metal's d and 0.7 for a metal's p."}, "notes": ["Our DFT code projects the states on free atoms' orbitals, made orthogonal by Löwdin's method, and our own script averages over energy, so counts and shares are approximate.", "A shell's centre is the mean energy of the middle 80% of its filled states, over all its element's atoms, and its marks are the means around their 10% and 90% points. Its count includes its share of the bonds, so a formally empty shell has one too.", "Energies are from the Fermi level, and states are counted down to −12 eV, or −17 for Sc 3d. A shell may have gaps between its marks, so its centre is a mean and needn't be a level. Weight in a distant band can pull a mark far out, and the centre too.", "Densities of states are of both spins, and are converged to about 5%, except beside narrow peaks and in dips. Those at the Fermi level are averaged over about 0.1 eV, so beside a steep edge they take in its tail.", "The rest of the states lies in shells that aren't named, such as most elements' outer s, or in no orbital, as between the atoms. Most metals' empty p shells aren't projected on, so their neighbours' counts and shares take in part of that weight.", "The d shell of Sc is wide enough to take in part of the neighbours' states, so its weight in the filled states and at the Fermi level can be too high."], "caution": "The crystal's structure or ground state is in some doubt; see the notes after the results.", "structure": {"cell": {"a": 3.971, "c": 3.644}, "sites": [["Sc", "1a", 0, 0, 0], ["Rh", "2e", 0, 0.5, 0.5], ["Cu", "1c", 0.5, 0.5, 0]], "relaxed_in": "r²SCAN", "starting_structure": "a calculated one from the Alexandria database"}, "values": {"filled_shells": {"Sc 3d": {"electrons_per_atom": 1.9, "centre_eV": -2.53, "lower_mark_eV": -4.4, "upper_mark_eV": -0.6}, "Rh 4d": {"electrons_per_atom": 8.4, "centre_eV": -2.31, "lower_mark_eV": -4.2, "upper_mark_eV": -0.6}, "Cu 3d": {"electrons_per_atom": 9.7, "centre_eV": -2.79, "lower_mark_eV": -3.9, "upper_mark_eV": -1.4}}, "states_at_the_fermi_level_per_eV_per_atom": 1.0, "mean_states_per_eV_per_atom_in_ranges_from_the_fermi_level": {"−1.5 to 0 eV": 1.22, "−0.3 to 0 eV": 0.99, "0 to 0.3 eV": 0.84, "0 to 1.5 eV": 0.32}, "shares_at_the_fermi_level_percent": {"Rh 4d": 65, "Cu 3d": 11, "Sc 3d": 9, "the rest": 15}, "states_at_the_fermi_level_per_eV_per_atom_of_its_element": {"Sc 3d": 0.37, "Rh 4d": 1.29, "Cu 3d": 0.43}}, "ground_state": {"method": "r²SCAN", "program": "our DFT code", "energy_above_hull_meV_per_atom": 37, "magnetic_order": "ferromagnetic"}, "notes_on_the_results": {"notes": ["Within 1.5 eV of the Fermi level the density of states, per eV and atom and averaged over about 0.1 eV, is highest (1.95) at the lower end of that range. Within 1.5 eV of the Fermi level it is lowest (0.068) at +1.45 eV.", "The remaining notes are on the crystal's structure and ground state.", "DFT often gives a metal weak moments that the real one lacks, so this one's may not be real."]}, "run_times": {"this_property": ["Our DFT code, r²SCAN single point with density of states (4 atoms, 810 k-points, 5,202-point k-mesh for the density of states, spin-polarised): 53 s on 4 vCPUs (AMD EPYC)."]}}